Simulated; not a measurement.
{"formula": "AgScSnS4", "space_group": "Imma", "property": "lattice thermal conductivity", "of": {"temperature_K": 300}, "method": {"name": "the phonons' Boltzmann equation with three-phonon, four-phonon and isotope scattering, and wave-like tunnelling between branches, on forces from r²SCAN", "program": "The DFT code, phono3py 4.13 and FourPhonon 1.3, with our own scripts for the force constants", "known_error": "In our test of r²SCAN near 300 K on 44 crystals that are bonded in three dimensions, it lay typically 13% above single crystals' measured values and 50% above polycrystals', and one in ten was off by a factor of 2."}, "notes": ["The crystal is taken as perfectly ordered, and any mixing of its elements on one kind of site, as in a solid solution, would usually lower the conductivity, and greatly if their masses differ widely.", "The conductivity is a mean over directions, for the perfect lattice as it is at 0 K, whether or not that survives to this temperature.", "The force constants were fitted to the forces in 100 randomly displaced supercells, with Born charges found by perturbation theory with r²SCAN.", "The strongest bonds set the cubic forces' share, which says little of a loosely held atom.", "The carriers' medians are weighted by the heat that each mode carries, and that of the free path needn't be the product of the other two. These medians follow whichever modes still carry the heat, so more scattering can raise them.", "Branches are counted from the lowest at each wavevector.", "The phonons' mesh has 630 wavevectors, and a listed mode's share of the heat is that of all its equivalent wavevectors together. The modes nearest Γ also stand for the longer waves that the mesh misses, so their shares, and those of the lowest frequencies, depend on the mesh.", "Tunnelling between branches is in the conductivity, and is left out of the shares of the heat and of the medians.", "An element's sites are numbered in the order in which the structure lists them.", "Wavevectors q are in the reciprocal axes of the conventional cell.", "The values leave out spin–orbit coupling.", "The remaining notes are on the crystal's structure and ground state.", "r²SCAN puts Cu's and Ag's filled d levels too high, so such a compound's gap is typically 0.6 to 1.1 eV too narrow, and can close."], "structure": {"cell": {"a": 7.577, "b": 7.634, "c": 10.777}, "sites": [["Ag", "4e", 0, 0.25, 0.6343], ["Sc", "4c", 0.25, 0.25, 0.25], ["Sn", "4a", 0, 0, 0], ["S", "8h", 0, 0.0203, 0.2373], ["S", "8i", 0.2323, 0.25, 0.0065]], "relaxed_in": "r²SCAN", "starting_structure": "a calculated one from the Alexandria database"}, "values": {"conductivity_W_per_m_K": 2.2, "conductivity_by_axis_W_per_m_K": {"a": 2.2, "b": 2.2, "c": 2.1}, "isotopically_pure_conductivity_W_per_m_K": 2.2, "conductivity_in_100_nm_grains_W_per_m_K": 1.4, "conductivity_by_axis_within_one_100_nm_grain_W_per_m_K": {"a": 1.6, "b": 1.5, "c": 1.2}, "frequency_below_which_heat_is_carried_in_100_nm_grains_cm-1": {"50%": 45, "90%": 206}, "percent_of_heat_by_the_lowest_three_branches_in_100_nm_grains": 58, "lattice_thermal_diffusivity_mm2_per_s": 1.3, "isochoric_heat_capacity_MJ_per_m3_K": 1.7, "heat_carriers": {"median_free_path_nm": 53, "median_speed_km_per_s": 2.1, "median_lifetime_ps": 18, "percent_of_heat_capacity_that_carries_half_the_heat": 0.39}, "frequency_below_which_heat_is_carried_cm-1": {"50%": 33, "90%": 152}, "percent_of_heat_by_frequency_cm-1": {"0 to 25": 36, "25 to 50": 36, "50 to 75": 5, "75 to 100": 7, "100 to 125": 4, "125 to 150": 2, "150 to 175": 2, "175 to 200": 2, "200 to 225": 2, "over 225": 5}, "percent_of_heat_by_branch": {"1": 20, "2": 36, "3": 17, "4": 1, "5": 1, "6": 1, "7 to 42": 24}, "modes_that_carry_the_most_heat": [{"branch": 2, "at": "q = (0, 0, 1/5)", "equivalent_wavevectors": 2, "frequency_cm-1": 18, "speed_km_per_s": 2.7, "lifetime_ps": 160, "percent_of_heat": 5.3}, {"branch": 2, "at": "q = (0, 1/7, 0)", "equivalent_wavevectors": 2, "frequency_cm-1": 18, "speed_km_per_s": 2.8, "lifetime_ps": 140, "percent_of_heat": 4.8}, {"branch": 2, "at": "q = (1/9, 0, 1/5)", "equivalent_wavevectors": 4, "frequency_cm-1": 19, "speed_km_per_s": 2.5, "lifetime_ps": 97, "percent_of_heat": 4.0}, {"branch": 3, "at": "q = (0, 1/7, 0)", "equivalent_wavevectors": 2, "frequency_cm-1": 32, "speed_km_per_s": 4.9, "lifetime_ps": 29, "percent_of_heat": 3.1}, {"branch": 3, "at": "q = (0, 0, 1/5)", "equivalent_wavevectors": 2, "frequency_cm-1": 28, "speed_km_per_s": 4.5, "lifetime_ps": 32, "percent_of_heat": 2.8}, {"branch": 2, "at": "q = (1/9, 0, 0)", "equivalent_wavevectors": 2, "frequency_cm-1": 13, "speed_km_per_s": 2.6, "lifetime_ps": 130, "percent_of_heat": 2.8}, {"branch": 2, "at": "q = (1/9, 1/7, 0)", "equivalent_wavevectors": 4, "frequency_cm-1": 21, "speed_km_per_s": 2.5, "lifetime_ps": 64, "percent_of_heat": 2.7}, {"branch": 3, "at": "q = (1/9, 0, 0)", "equivalent_wavevectors": 2, "frequency_cm-1": 24, "speed_km_per_s": 4.5, "lifetime_ps": 39, "percent_of_heat": 2.5}], "heat_capacity_weighted_anharmonic_linewidth_percent_of_frequency": 2.9, "cubic_forces_at_classical_thermal_displacements_percent_of_harmonic": 20, "four_phonon_percent_of_heat_carrying_phonons_scattering": 10, "tunnelling_percent_of_conductivity": 11}, "ground_state": {"method": "r²SCAN", "program": "dft", "energy_above_hull_meV_per_atom": 0, "magnetic_order": "none"}, "notes_on_the_results": {"notes": ["The conductivity would be 10% higher without four-phonon scattering, and unchanged in the relaxation-time approximation.", "Our own correction for the longest sound waves, which phono3py's mesh samples poorly, gives 16% of the conductivity.", "The grains' walls are taken to scatter every phonon. The conductivity in grains includes 0.23 W/(m K) of tunnelling, which was calculated again with the walls' scattering added to the modes' widths. The values by axis within one grain include tunnelling.", "Tunnelling isn't calculated again for the mean values without four-phonon scattering and with one isotope of each element, but is held at 0.23 W/(m K).", "By the fitted force constants, the lowest optical mode at Γ is 62 cm⁻¹, with 62% of its kinetic energy on Sn, 22% on S (22% on S1) and 12% on Sc; and the lowest mode of the waves that double the cell, at q = (0, 1/2, 1/2), is 35 cm⁻¹, moving the atoms mostly along a, with 48% of its kinetic energy on Ag, 22% on S (13% on S1), 17% on Sn and 13% on Sc. Under 40 cm⁻¹ the fit can be off by tens of cm⁻¹, and can hide a weak instability. A mode can be low because its atoms are heavy, so these shares needn't show which atom is held most loosely.", "A separate calculation of its harmonic spectrum, by frozen waves, found no imaginary mode at its own wavevectors."]}, "run_times": {"this_property": ["Drawing of randomly displaced supercells: 2 s on 4 vCPUs (AMD EPYC).", "r²SCAN single point, 104 runs: from 15 s (42 atoms, 24 k-points) to 84 s (70 atoms, 36 k-points) on 16 vCPUs (AMD EPYC), summing to 66 min.", "r²SCAN DFPT permittivity and Born charges with their ground state (14 atoms, 5×5×5 k-mesh, further k-points of its own for the field's response): 72 s on 16 vCPUs (AMD EPYC).", "phono3py and FourPhonon, phonon Boltzmann transport with three-phonon scattering and randomly sampled four-phonon processes, after a fit of force constants to given forces (14 atoms, 630 three-phonon q-points): 4.2 min on 16 vCPUs (Intel Xeon).", "Together these used 19 vCPU-hours."]}}